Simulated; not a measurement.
{"formula": "Mn2Hf3S8", "space_group": "C2/m", "property": "phonon spectrum", "method": {"name": "harmonic phonons by finite displacements in r²SCAN", "program": "The DFT code for the forces and phonopy 4.13 for the interpolation, with our own scripts for the force constants and sums", "known_error": "In our tests of r²SCAN on magnetic insulators, mostly with a U, the highest optical frequency at Γ, without any longitudinal shift, was typically 1% from the measured one and at worst 35% (17 crystals), and the entropy, which lacks the spins' part, up to 22% too low (4)."}, "notes": ["The force constants are from frozen waves at 6 distinct wavevectors, on a superlattice that is at least 12 Å across.", "The LO–TO splitting is from Born charges and ε∞ found by perturbation theory with PBEsol+U, on the crystal as relaxed in PBEsol+U, with a U of 3.9 eV on Mn, so the longitudinal modes and the highest frequency are less sure than the rest.", "The sums over the modes are given whether or not the crystal survives to each temperature, and leave out anharmonicity, thermal expansion and the spins' part.", "An instability between the calculated wavevectors could be missed, as could a weak one to a uniform strain.", "The Debye temperature is that of a Debye spectrum with the same mean frequency, and can lie far from the usual one, which rests on the sound waves.", "The dispersion's lines are in the reciprocal axes of the conventional cell, and run from Γ up to the wave that doubles the primitive cell. A point with * is interpolated, which is least sure for the lowest branches, and can make a real mode imaginary. At ζ = 0 the longitudinal modes have their shift for that direction.", "Wavevectors q are in the reciprocal axes of the conventional cell.", "The values leave out spin–orbit coupling.", "The remaining notes are on the crystal's structure and ground state.", "r²SCAN can choose the wrong magnetic order, or give one to a crystal that really has none."], "caution": "The crystal's structure or ground state is in some doubt; see the notes after the results.", "structure": {"cell": {"a": 12.002, "b": 7.289, "c": 6.407, "beta": 95.86}, "sites": [["Mn", "4i", 0.2822, 0, 0.9371], ["Hf", "2a", 0, 0, 0], ["Hf", "4h", 0, 0.254, 0.5], ["S", "4i", 0.1173, 0, 0.3493], ["S", "4i", 0.3813, 0, 0.6271], ["S", "8j", 0.1262, 0.2385, 0.851]], "relaxed_in": "r²SCAN", "starting_structure": "a calculated one from the Alexandria database"}, "values": {"has_imaginary_modes": false, "highest_frequency_cm-1": 383, "optical_frequencies_at_gamma_cm-1": [65, 70, 80, 83, 96, 101, 105, 113, 113, 128, 154, 167, 174, 180, 180, 188, 189, 196, 219, 219, 243, 248, 249, 262, 266, 268, 273, 291, 291, 311, 316, 319, 331, 335, 347, 376], "frequencies_at_zone_boundary_cm-1": {"q = (1, 0, 0)": [33, 34, 61, 66, 79, 80, 84, 98, 99, 102, 107, 134, 141, 155, 160, 176, 176, 180, 187, 190, 195, 222, 223, 228, 249, 252, 267, 267, 281, 281, 294, 295, 299, 311, 329, 339, 344, 361, 379], "q = (1/2, 1/2, 0)": [42, 54, 60, 64, 73, 77, 91, 101, 108, 114, 117, 126, 130, 141, 157, 172, 176, 185, 185, 203, 213, 213, 238, 249, 251, 262, 267, 272, 281, 284, 292, 300, 312, 312, 322, 338, 344, 348, 373], "q = (0, 0, 1/2)": [49, 54, 54, 58, 64, 79, 85, 99, 104, 113, 124, 125, 128, 154, 155, 168, 170, 184, 191, 192, 205, 215, 220, 241, 251, 252, 264, 266, 274, 288, 292, 293, 307, 311, 313, 345, 347, 358, 378], "q = (1, 0, 1/2)": [50, 50, 55, 67, 70, 84, 85, 90, 92, 98, 111, 123, 139, 166, 168, 178, 184, 184, 188, 192, 195, 217, 230, 238, 241, 251, 270, 270, 271, 278, 293, 299, 300, 303, 337, 337, 342, 347, 383], "q = (1/2, 1/2, 1/2)": [50, 59, 62, 64, 75, 83, 92, 97, 98, 114, 122, 126, 140, 144, 150, 176, 179, 184, 189, 195, 216, 233, 233, 239, 243, 249, 268, 274, 277, 282, 283, 298, 303, 311, 332, 341, 344, 346, 375]}, "dispersion_cm-1": {"(ζ, 0, 0)": {"ζ = 0": [0, 0, 0, 65, 71, 79, 83, 96, 101, 105, 113, 125, 128, 154, 174, 178, 180, 180, 189, 190, 196, 219, 229, 243, 248, 249, 262, 267, 273, 281, 291, 299, 311, 319, 319, 331, 347, 358, 376], "ζ = 1/2*": [22, 25, 57, 66, 68, 79, 83, 96, 101, 103, 109, 131, 133, 156, 165, 175, 180, 185, 185, 189, 197, 218, 227, 234, 248, 252, 265, 270, 273, 280, 293, 299, 306, 311, 327, 335, 346, 359, 378], "ζ = 1": [33, 34, 61, 66, 79, 80, 84, 98, 99, 102, 107, 134, 141, 155, 160, 176, 176, 180, 187, 190, 195, 222, 223, 228, 249, 252, 267, 267, 281, 281, 294, 295, 299, 311, 329, 339, 344, 361, 379]}, "(0, ζ, 0)": {"ζ = 0": [0, 0, 0, 65, 70, 81, 83, 96, 101, 105, 113, 113, 128, 154, 167, 174, 180, 188, 189, 196, 219, 219, 240, 243, 249, 255, 267, 268, 273, 291, 291, 311, 311, 316, 319, 335, 339, 347, 376], "ζ = 1/2*": [39, 46, 58, 70, 74, 77, 93, 100, 108, 109, 115, 132, 138, 139, 150, 165, 182, 187, 191, 200, 212, 215, 239, 248, 253, 263, 265, 273, 282, 283, 286, 304, 307, 318, 321, 338, 344, 348, 373], "ζ = 1": [33, 34, 61, 66, 79, 80, 84, 98, 99, 102, 107, 134, 141, 155, 160, 176, 176, 180, 187, 190, 195, 222, 223, 228, 249, 252, 267, 267, 281, 281, 294, 295, 299, 311, 329, 339, 344, 361, 379]}, "(0, 0, ζ)": {"ζ = 0": [0, 0, 0, 65, 73, 79, 83, 96, 104, 105, 113, 118, 128, 154, 168, 180, 180, 185, 189, 196, 200, 219, 243, 248, 249, 257, 262, 267, 273, 290, 291, 302, 311, 317, 319, 331, 347, 350, 376], "ζ = 1/4*": [30, 30, 60, 65, 69, 71, 81, 94, 100, 115, 115, 121, 130, 154, 161, 174, 178, 186, 190, 190, 203, 219, 230, 242, 252, 252, 263, 270, 271, 288, 292, 300, 303, 313, 318, 342, 345, 355, 377], "ζ = 1/2": [49, 54, 54, 58, 64, 79, 85, 99, 104, 113, 124, 125, 128, 154, 155, 168, 170, 184, 191, 192, 205, 215, 220, 241, 251, 252, 264, 266, 274, 288, 292, 293, 307, 311, 313, 345, 347, 358, 378]}}, "density_of_states": {"bin_width_cm-1": 20, "percent_of_modes": [0, 1, 5, 8, 7, 7, 5, 4, 6, 9, 5, 4, 7, 8, 7, 6, 4, 6, 2, 0]}, "mean_frequency_cm-1": 200, "mean_frequency_by_element_cm-1": {"Mn": 146, "Hf": 110, "S": 248}, "debye_temperature_of_the_mean_frequency_K": 384, "widest_gap_cm-1": 8, "branch_groups": [{"branches": 38, "range_cm-1": [0, 365], "kinetic_energy_percent": {"S": 61, "Hf": 24, "Mn": 16}}, {"branches": 1, "range_cm-1": [373, 383], "kinetic_energy_percent": {"S": 95}}], "zero_point_energy_meV_per_atom": 37.2, "vibrational_free_energy_meV_per_atom": {"50 K": 37, "100 K": 33, "200 K": 16, "298 K": -11, "600 K": -136, "1000 K": -361}, "vibrational_entropy_J_per_K_mol_atoms": {"50 K": 3.4, "100 K": 10.1, "200 K": 22.1, "298 K": 30.8, "600 K": 47.4, "1000 K": 59.9}, "isochoric_heat_capacity_J_per_K_mol_atoms": {"50 K": 6.1, "100 K": 13.6, "200 K": 20.6, "298 K": 22.8, "600 K": 24.4, "1000 K": 24.7}, "isochoric_specific_heat_at_298_K_J_per_g_K": 0.328, "mean_on_site_force_constant_N_per_m": {"Mn": 80, "Hf": 178, "S": 128}, "rms_displacement_along_one_axis_at_298_K_Å": {"Mn": 0.109, "Hf": 0.094, "S": 0.097}, "rms_displacement_along_one_axis_at_0_K_Å": {"Mn": 0.05, "Hf": 0.034, "S": 0.051}, "rms_displacement_by_axis_at_298_K_Å": {"Mn": {"a": 0.108, "b": 0.108, "c": 0.111}, "Hf": {"a": 0.1, "b": 0.095, "c": 0.088}, "S": {"a": 0.099, "b": 0.097, "c": 0.096}}}, "ground_state": {"method": "r²SCAN", "program": "dft", "energy_above_hull_meV_per_atom": 40, "magnetic_order": "antiferromagnetic"}, "notes_on_the_results": {"notes": ["The optical frequencies at Γ are without the shift of the longitudinal modes, which takes none above the highest.", "The zone's boundary is listed only where a wave doubles the cell. The softest mode there has 67% of its kinetic energy on Hf, 22% on S and 10% on Mn, and moves the atoms mostly along c.", "The forces are those of its calculated antiferromagnetic order at 0 K.", "The remaining notes are on the crystal's structure and ground state.", "Without a U, the gap in r²SCAN of a compound with moments on an open d shell can be several times too narrow."]}, "run_times": {"this_property": ["r²SCAN single point, 106 runs (spin-polarised): from 76 s (26 atoms, 120 k-points) to 10 min (52 atoms, 60 k-points) on 16 vCPUs, summing to 9.6 h.", "PBEsol+U single point (26 atoms, 16 k-points, spin-polarised): 44 s on 4 vCPUs (Intel Xeon).", "PBEsol+U single point, 2 runs (26 atoms, spin-polarised): 18 s (96 k-points) and 19 s (72 k-points) on 16 vCPUs.", "PBEsol+U relaxation (26 atoms, 36 k-points, spin-polarised, 6 steps): 36 s on 16 vCPUs (AMD EPYC).", "PBEsol+U single point with band energies, 2 runs (26 atoms, 72 k-points, spin-polarised): 17 s (bands at 5 k-points) and 46 s (bands at 95 k-points) on 16 vCPUs (AMD EPYC).", "PBEsol+U DFPT permittivity and Born charges with their ground state (26 atoms, 48 k-points, further k-points of its own for the field's response, spin-polarised): 8.6 min on 16 vCPUs (Intel Xeon).", "phonopy, phonon spectrum and thermal properties from given force constants (13 atoms): 4 s on 4 vCPUs (AMD EPYC).", "phonopy, phonon density of states from given force constants (13 atoms): 2 s on 4 vCPUs (AMD EPYC).", "phonopy, phonon dispersion from given force constants (13 atoms): 2 s on 4 vCPUs (AMD EPYC).", "Together these used 156 vCPU-hours."]}}